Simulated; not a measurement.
{"formula": "LuAl", "space_group": "Pbcm", "property": "electric field gradients and quadrupole couplings", "method": {"name": "r²SCAN", "program": "dft", "known_error": "In our tests on 74 crystals, 83 quadrupole couplings of various elements lay typically 10% from the measured ones, and within 25% four times in five, though small ones can be far off."}, "notes": ["The gradients are for atoms at rest. Vzz is the tensor's principal value of largest size. A coupling is the size of eQVzz/h, for the isotope's tabulated quadrupole moment Q (Stone, IAEA, INDC(NDS)-0833, 2021). A site's number counts its element's sites in the structure's order.", "Spin–orbit coupling is left out, which can move the gradients at and beside Lu. In our tests it moved some heavy elements' by next to nothing, and Bi's in Bi₂Se₃ by over half."], "caution": "Some of these results are doubtful; see the notes after them.", "values": {"sites": {"Lu1": {"Vzz_1e21_V_per_m2": -9.22, "asymmetry": 0.88, "isotope": "175Lu", "quadrupole_coupling_size_MHz": 778, "highest_NQR_line_MHz": 153}, "Lu2": {"Vzz_1e21_V_per_m2": -10.0, "asymmetry": 0.7, "isotope": "175Lu", "quadrupole_coupling_size_MHz": 848, "highest_NQR_line_MHz": 172}, "Al1": {"Vzz_1e21_V_per_m2": 0.8, "asymmetry": 0.28, "Vzz_axis": "at 71° to its shortest bond (to Al)", "isotope": "27Al", "quadrupole_coupling_size_MHz": 2.85, "highest_NQR_line_MHz": 0.842}, "Al2": {"Vzz_1e21_V_per_m2": -1.68, "asymmetry": 0.06, "Vzz_axis": "at 83° to its shortest bond (to Al)", "isotope": "27Al", "quadrupole_coupling_size_MHz": 5.97, "highest_NQR_line_MHz": 1.79}}}, "structure": {"cell": {"a": 5.712, "b": 11.125, "c": 5.481}, "sites": [["Lu", "4d", 0.1032, 0.1691, 0.25], ["Lu", "4d", 0.3402, 0.4822, 0.25], ["Al", "4c", 0.5694, 0.25, 0], ["Al", "4d", 0.1571, 0.9038, 0.25]], "relaxed_in": "r²SCAN", "starting_structure": "a calculated one from the Materials Project"}, "ground_state": {"method": "r²SCAN", "program": "dft", "energy_above_hull_meV_per_atom": 0, "magnetic_order": "none"}, "notes_on_the_results": {"notes": ["By Löwdin's projections, Al1's p orbital along the axis of Vzz holds 0.73 electrons, and the two across it 0.83 each on average; Al2's p orbital along the axis of Vzz holds 0.92 electrons, and the two across it 0.77 each on average. These counts move charge from anions to cations, so they compare only between sites with like neighbours, and to about 0.03 electron. In our tests an imbalance of under 0.2 electron followed the gradient poorly.", "At Lu1 and Lu2, a coarser mesh of k-points may change the gradient by up to a quarter, or by 0.04 × 10²¹ V/m² where it is small.", "Where the asymmetry is near 1, Vzz's sign and axis say little.", "The remaining notes are on the crystal's structure and ground state.", "Only estimates put some other structures of this formula higher, so one may still be lower. They rest partly on stored DFT results in the DFT code's r²SCAN+rVV10, shifted by a fit to the scale of the DFT code's r²SCAN, and partly on a structure that a learned potential relaxed, and DFT didn't."]}, "run_times": {"this_property": ["r²SCAN single point with electric field gradients, 2 runs (16 atoms): 18 s (280 k-points) and 28 s (512 k-points) on 16 vCPUs (AMD EPYC).", "r²SCAN single point (16 atoms, 280 k-points): 17 s on 16 vCPUs (AMD EPYC).", "Together these used 17 vCPU-minutes."]}}